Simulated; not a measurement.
{"step": "H2* → 2 H*", "covered_by": "hfac*, 3 in the cell, or 1.9 a nm²", "abbreviations": {"hfac": "hexafluoroacetylacetonate, C5HO2F6"}, "face": "Rh(111)", "about": "Part of a network of reactions for the thermal atomic layer deposition of Rh on itself. The slab was cut from the crystal at rev-vdW-DF2's lattice (a = 3.811 Å), and is 6.6 Å thick, with its lowest 50% of atoms held. In rev-vdW-DF2's tests of this slab with Cl, CO and an adatom, a finer k-mesh than the energies' moved an energy of adsorption by up to 0.01 eV (0.6%), a wider cell (where the site was the same) by 0.04 eV (2.1%), and more held layers by 0.06 eV (3.0%), where the percentages are of those energies' mean size. The clean slab has no moment in rev-vdW-DF2, but r²SCAN+rVV10 has a magnetic state that is 3 meV an atom lower, which isn't used.", "method": "Plane-wave PAW DFT in our DFT code. rev-vdW-DF2 made the structures and vibrations, from starts that learned potentials proposed, and r²SCAN+rVV10, optB88-vdW and RPBE are single points on those structures. optB88-vdW is close kin to rev-vdW-DF2, so their agreement shows little. RPBE has no dispersion, so it binds large fragments too weakly, to the slab and to each other. A star marks what is adsorbed. Energies are electronic, with no zero-point energy unless they say so. PET-MAD ran with D3 dispersion. The slab is Rh100, with its lowest 50 atoms held, in a cell of 1.57 nm² by 25 Å, with a dipole correction. Its k-mesh is 2×2 shifted for structures and 3×3 for energies, which are extrapolated from a Gaussian smearing of 0.2 eV. Each energy had a search for lower electronic states. rev-vdW-DF2's also tested for a magnet, and the other methods have spin only where it found one. In a bond or a structure the slab's atoms are marked (s) and the layer's (l), and z is from the slab's highest atom under the layer alone. Atoms count as bonded within 1.22 times the sum of their covalent radii plus 0.1 Å, and hollows of different stacking aren't told apart. Wavenumbers are with the slab held still, so by the reduced mass the stretch of a bond to one of its atoms is too low, by up to about half where that atom is much the lighter. The layer is held still too, so the stretch of a heavy atom's bond to one of its light atoms can be several times too low. The layer's copies are spectators, and whatever the equation names is added to them. Every structure has that same count, which stay whole on the slab but are arranged anew, and its energy is taken against the layer alone, as its own search arranged it, which needn't be the lowest way. What is added can squeeze the spectators into the rest of a small cell, which can cost more than on a wide face at this coverage. Only a metal atom that is added, bare or in a complex, may bond to spectators, and not if one of its ligands is their like. Any other bond to one counts as another species, and so as another step. Whether such a layer would form, or last at a process's temperature, isn't tested here. Each reactant and product is at its lowest found, in a cell of its own with the whole layer. But H2* was sought by landing the free molecule, so a lower form may lie behind a barrier. A path may pass through such a form, and the values still count from the given one.", "the_layer_alone_in_rev-vdW-DF2": {"copies_by_their_bonds": {"C to 1 Rh (×3); O to 1 Rh; O to 2 Rh": 3}}, "search": "The learned potential PET-MAD began 18 scans and 40 guesses with the bonds half made, tried tops in 64 further arrangements of the spectators, and refined the lowest. DFT tried 3 of its lowest paths, and a lower one may exist. Moves between sites, of the spectators too, are taken to be faster than the step.", "known_errors": ["Against 15 barriers of small molecules on Ru, Rh, Ir and NiAl, derived from measurements (three are those of functionals that match molecular beams, one of them RPBE), the mean absolute error was 0.41 eV (46% of the mean size) in rev-vdW-DF2, 0.50 (55%) in r²SCAN+rVV10, 0.35 (39%) in optB88-vdW and 0.16 (18%) in RPBE. On average rev-vdW-DF2 put the 7 from the gas 0.56 eV (77%) too low, the 5 splittings on the surface 0.29 eV (31%) too low and the 3 recombinations 0.28 eV (22%) too high. In rev-vdW-DF2, 29 differences between them of over 0.2 eV (0.87 on average) were 58% off, and 86% had the right sign. So rev-vdW-DF2 missed our pass mark (0.2 eV and 25%, with differences under 50% off and 85% right in sign). RPBE met it. Trends between faces are barely tested. No measured case had a halogen, a precursor or a large ligand, or was on Mo or a silicide.", "That check is of clean faces. Among spectators only two values were checked, water's binding among O on Ru and CO's barrier to burning among O on Rh (with 0.44 of a layer, against the measured 0.5), and the mean absolute error was 0.18 eV (20% of the mean size) in rev-vdW-DF2, 0.33 (37%) in r²SCAN+rVV10, 0.18 (21%) in optB88-vdW and 0.27 (30%) in RPBE. These are too few for a pass.", "A lower arrangement may exist. A fragment that is no step's reactant has seldom had such a start.", "Of 161 random states and tops on covered faces, a search twice as long from another seed found one lower by over 0.1 eV for 29 (18%), by 1.12 eV at most, and only a higher one for 25. It found one for 1 of the 2 that had none.", "In 14 random cases with no spin in the narrower cells, VASP's r²SCAN+rVV10 gave the saddles' heights over their two ends within 0.008 eV of this program's on average (1.0% of their mean size), and 0.04 eV at worst."], "outcome": "The top is a saddle that was converged on DFT's forces, with a negative curvature along its mode. DFT relaxations from its two sides gave the structures before and after it. Those could stop at 0.05 eV/Å, so either may be a shelf and no true minimum.", "top_above_the_reactants_eV": {"covered": {"rev-vdW-DF2": 0.04, "r²SCAN+rVV10": 0.03, "optB88-vdW": 0.07, "RPBE": 0.05, "range": "0.04 eV, of values near zero (0.04 eV without RPBE)"}, "clean": {"rev-vdW-DF2": 0.02, "r²SCAN+rVV10": 0.01, "optB88-vdW": 0.04, "RPBE": 0.03}}, "top_above_the_free_molecule_eV": {"covered": {"rev-vdW-DF2": -0.4, "r²SCAN+rVV10": -0.61, "optB88-vdW": -0.3, "RPBE": 0.02, "range": "0.63 eV, 189% of their mean size (0.31 eV without RPBE)", "signs": "too near zero to tell"}, "clean": {"rev-vdW-DF2": -0.45, "r²SCAN+rVV10": -0.64, "optB88-vdW": -0.35, "RPBE": -0.19}}, "top_above_the_products_eV": {"covered": {"rev-vdW-DF2": 0.51, "r²SCAN+rVV10": 0.5, "optB88-vdW": 0.48, "RPBE": 0.57, "range": "0.09 eV, 17% of their mean size (0.03 eV without RPBE)"}, "clean": {"rev-vdW-DF2": 0.59, "r²SCAN+rVV10": 0.63, "optB88-vdW": 0.57, "RPBE": 0.55}}, "reaction_energy_eV": {"covered": {"rev-vdW-DF2": -0.47, "r²SCAN+rVV10": -0.47, "optB88-vdW": -0.41, "RPBE": -0.52, "range": "0.11 eV, 24% of their mean size (0.06 eV without RPBE)", "signs": "agree"}, "clean": {"rev-vdW-DF2": -0.57, "r²SCAN+rVV10": -0.62, "optB88-vdW": -0.53, "RPBE": -0.53}}, "rise_of_the_top_from_the_clean_face_eV": {"rev-vdW-DF2": 0.05, "r²SCAN+rVV10": 0.03, "optB88-vdW": 0.05, "RPBE": 0.21, "range": "0.18 eV, of values near zero (0.02 eV without RPBE)", "signs": "too near zero to tell"}, "entrance": "PET-MAD pressed the molecule through the layer onto the slab and lifted it off in several ways, and DFT relaxed only the highest point of the lowest one or two, with the height of its centre held and springs that keep its bonds from stretching far, which can raise it. A point whose layer then moved by over 0.8 Å is passed over, so the easiest way in may be lower. It lay 6.8 Å from the slab, and at -0.02 eV against the free molecule in rev-vdW-DF2. So no clear barrier over the gas was seen, but the potential may hide one further in. The layer moved by up to 0.5 Å in that relaxation, so a point further in may lie higher.", "rates": {"about": "By transition-state theory, at kT/h over the highest in free energy of the top and the two sides, with no tunnelling, diffusion or count of equivalent paths. Where two fragments meet, a constant is per site, and is to be multiplied by both coverages. The adsorbate's atoms vibrate harmonically on a rigid slab, with imaginary modes and those under 50 cm⁻¹ raised to that, which understates the entropy of what is loosely bound. They leave out the layer's own vibrations and the entropy of its arrangements.", "°C": [200, 300, 400], "forward": "In every method its free energy only falls, so it's at the theory's ceiling of kT/h, about 1e13 per s.", "backward": {"rev-vdW-DF2_zero_point_change_to_the_top_eV": -0.05, "rev-vdW-DF2_prefactor_over_the_top_at_300_°C_per_s": "7.1e+13", "log10_rate_constant_per_s": {"rev-vdW-DF2": [8.2, 9.3, 10.1], "r²SCAN+rVV10": [8.3, 9.3, 10.1], "optB88-vdW": [8.9, 9.8, 10.5], "RPBE": [7.7, 8.9, 9.7], "range": [1.2, 0.9, 0.8], "range_without_RPBE": [0.7, 0.5, 0.4]}}, "from_the_gas": {"about": "Of an ideal gas that is trapped at every collision, and then either leaves or takes this step, on 15 sites a nm². It assumes a free way to where the path begins, which may be a ready hole in the layer, so the real chance may be orders of magnitude lower.", "collisions_per_site_and_s_at_10_Pa": [57000.0, 52000.0, 48000.0], "log10_chance_per_collision_if_the_way_in_is_free": {"rev-vdW-DF2": [0.0, 0.0, 0.0], "r²SCAN+rVV10": [0.0, 0.0, 0.0], "optB88-vdW": [0.0, 0.0, 0.0], "RPBE": [-1.7, -1.6, -1.5], "range": [1.7, 1.6, 1.5], "range_without_RPBE": [0.0, 0.0, 0.0]}}}, "in_rev-vdW-DF2": {"apart": {"H2*": "H to 1 Rh (×2)", "H*": "H to 3 Rh"}, "along_the_path": {"before": {"eV_against_the_top_on_the_structures_mesh": -0.04, "parting_H1–H2_Å": 0.92, "bonded": "H to 1 Rh (×2)"}, "top": {"eV_against_the_top_on_the_structures_mesh": 0.0, "parting_H1–H2_Å": 1.18, "bonded": "H to 1 Rh (×2)"}, "after": {"eV_against_the_top_on_the_structures_mesh": -0.4, "parting_H1–H2_Å": 3.05, "bonded": "H to 3 Rh (×2)"}}, "at_the_top": {"bonds_to_the_slab_Å": {"H1–Rh(s)": [1.62], "H2–Rh(s)": [1.6]}, "bader_charge_e": 0.03, "bader_charges_e": {"H1": 0.01, "H2": 0.03}, "work_function_eV": {"the_layer_alone": 6.03, "with_it": 6.0}, "wavenumbers_cm-1": "721i 140 249 372 1880 1993", "to_the_nearest_spectators_Å": ["H2–F(l) 2.63", "H2–F(l) 2.74", "H2–O(l) 3.50"], "structure_Å": "H1 0.00 0.00 1.23; H2 0.95 0.67 1.42; Rh(s) 0.73 0.44 -0.15; F(l) 2.14 -1.43 2.46; F(l) 2.40 2.79 2.39; O(l) -0.22 3.98 1.43"}}, "notes": ["Some of the clean face's values are from a cell of another width."], "doubts": ["Some of these results are doubtful; see the notes after them."], "notes_on_the_results": {"doubts": ["On PET-MAD 30 of 40 starts of H2* on the clean face broke up, so it may split as it lands. Its state is only the lowest that stayed whole."]}, "run_times": ["a search for a fragment's layers with the learned potential PET-MAD (184 atoms): 4,902 s on 16 vCPUs (AMD EPYC).", "anneals by molecular dynamics, and relaxations with a learned potential, and not DFT (142 atoms): 107 s on one shared H100.", "relaxations with a learned potential, and not DFT (142 atoms): 3 s on one shared H100.", "rev-vdW-DF2 relaxation of a slab in our DFT code, 5 runs (142 atoms): 264 to 510 s each on 16 vCPUs (AMD EPYC, Intel Xeon).", "a run of our DFT code that needed more memory (142 atoms): 727 s on 16 vCPUs (AMD EPYC).", "rev-vdW-DF2 single point on a slab in our DFT code, with a search for lower electronic states (142 atoms): 632 s on 32 vCPUs (AMD EPYC).", "a search for a fragment's poses with the learned potential PET-MAD (102 atoms): 311 s on 16 vCPUs (AMD EPYC).", "a search for a step's saddles with the learned potential PET-MAD, 2 runs (102 to 144 atoms): 1,253 to 2,951 s each on 16 vCPUs (AMD EPYC, Intel Xeon).", "a search for a fragment's poses among spectators with the learned potential PET-MAD (144 atoms): 1,211 s on 16 vCPUs (Intel Xeon).", "rev-vdW-DF2 search for a saddle and its ends in our DFT code, with the learned potential PET-MAD choosing the steps (144 atoms): 4,824 s on 16 vCPUs (Intel Xeon).", "rev-vdW-DF2 single point on a slab in our DFT code, with a search for lower electronic states, 3 runs (142 to 144 atoms): 93 to 1,447 s each on 16 vCPUs (AMD EPYC, Intel Xeon).", "r²SCAN+rVV10 single point on a slab in our DFT code, with a search for lower electronic states, 2 runs (142 to 144 atoms): 414 to 1,200 s each on 16 vCPUs (AMD EPYC, Intel Xeon).", "optB88-vdW single point on a slab in our DFT code, with a search for lower electronic states, 2 runs (142 to 144 atoms): 118 to 219 s each on 16 vCPUs (AMD EPYC, Intel Xeon).", "RPBE single point on a slab in our DFT code, with a search for lower electronic states, 2 runs (142 to 144 atoms): 115 to 149 s each on 16 vCPUs (AMD EPYC, Intel Xeon).", "rev-vdW-DF2 force constants of an adsorbate by finite differences in our DFT code (144 atoms): 487 s on 16 vCPUs (AMD EPYC)."]}